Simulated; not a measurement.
{"formula": "Mn2Ni3Ga", "space_group": "P-3m1", "property": "magnetocrystalline anisotropy and orbital moments", "method": {"name": "r²SCAN with spin–orbit coupling, in the projected form, by second variation, summed by tetrahedra", "program": "dft", "known_error": "On 20 ferromagnetic metals in our tests, given their measured structures and orders, it had the measured easy direction for 16 and the anisotropy constant within a factor of two for 10, but another order can reverse its sign. r²SCAN has no unique form for spins that can tilt. On 60 random magnets with small cells, in the DFT code but with smearing, older PAW data and coarser k-meshes, the spin–orbit part in its multicollinear form, which we trust less, differed from the projected form's by a median of 21%, and had the other sign for 6. In the projected form, second variation came within 10% of self-consistent runs for 56 of the 58 of those that had both."}, "notes": ["These values belong to the calculated collinear order, which may well not be the real one, and another order would have others.", "The anisotropy is for 0 K, and includes the dipolar energy. We haven't tested the orbital moments against measurements.", "An element's sites are numbered as they come in the structure.", "The remaining notes are on the crystal's structure and ground state.", "r²SCAN can give a metal moments that are too large, or that the real one lacks, and can choose the wrong order.", "r²SCAN's large moments on Mn made several metals' volumes over 5% too large in our tests."], "structure": {"cell": {"a": 4.091, "c": 10.052}, "sites": [["Mn", "1a", 0, 0, 0], ["Mn", "1b", 0, 0, 0.5], ["Mn", "2d", "1/3", "2/3", 0.1684], ["Ni", "2c", 0, 0, 0.2506], ["Ni", "2d", "1/3", "2/3", 0.4179], ["Ni", "2d", "1/3", "2/3", 0.9169], ["Ga", "2d", "1/3", "2/3", 0.6657]], "relaxed_in": "r²SCAN", "starting_structure": "a calculated one from the Alexandria database"}, "values": {"anisotropy_constant_MJ_per_m3": -0.12, "anisotropy_energy_meV_per_magnetic_atom": -0.01, "easy_plane_at_right_angles_to": "c", "direction_is_clear_of_the_k_point_error": true, "field_that_turns_it_out_of_the_plane_T": 0.19, "spin_magnetisation_T": 1.53, "orbital_moments_μB": {"spins along c": {"Mn1": 0.012, "Mn2": 0.017, "Mn3": 0.014, "Ni1": 0.036, "Ni2": 0.034, "Ni3": 0.049}, "spins along a": {"Mn1": 0.013, "Mn2": 0.017, "Mn3": 0.015, "Ni1": 0.04, "Ni2": 0.034, "Ni3": 0.047}}}, "ground_state": {"method": "r²SCAN", "program": "dft", "energy_above_hull_meV_per_atom": 16, "magnetic_order": "ferromagnetic"}, "notes_on_the_results": {"notes": ["Spin–orbit coupling is added to the collinear state by second variation. In r²SCAN the spin moments within atomic spheres are Mn1 3.74, Mn2 3.67, Mn3 3.70, Ni1 0.70, Ni2 0.57, Ni3 0.91, Ga −0.03 μB. The magnetic atoms are taken to be those of Mn1, Mn2, Mn3, Ni1, Ni2 and Ni3.", "The spins lie in the plane at right angles to c. Along c they cost 0.0105 meV per magnetic atom more, so K = −0.115 MJ/m³, to within about 0.020 from the k-points and how they are summed.", "In meV per magnetic atom, the energy along a less that along c is made of −0.0033 from spin–orbit coupling in second variation with smearing, +0.0013 from removing the smearing and −0.0085 from the dipolar fields between the atoms (without a sample's shape). Half the change in each element's spin–orbit energy is Mn −0.0010, Ni −0.0039, Ga +0.0016. That splits what two elements cause together equally between them, and would add up to the first part if second order were exact.", "Orbital moments are means over a site's atoms, projected on orthogonalised (Löwdin) atomic orbitals, in second variation, and positive where parallel to the atom's spin.", "As a magnet it has no easy axis, and so no magnetic hardness.", "The dipolar part is summed over the spin density of the run without spin–orbit coupling. It leaves out each atom's field on itself, taking an atom to be all the points that lie nearest to it.", "In its projected form, r²SCAN sees the spin density only along the direction that is being tested, so a tilt of the spins away from that direction has no exchange field.", "The finest k-mesh has 1,944 points. The directions' energies are summed on it by tetrahedra, which have no smearing but converge more slowly with the k-mesh. The density, the spin and orbital moments and the elements' shares have a Gaussian smearing of 0.1 eV. The PAW data and the cutoff, of 528 eV, are the defaults of the DFT code."]}, "run_times": {"this_property": ["r²SCAN single point (12 atoms, 243 k-points, spin-polarised): 24 s on 4 vCPUs (Intel Xeon).", "NumPy and SciPy, dipolar sum over the spin density: 5 s on 4 vCPUs (Intel Xeon).", "r²SCAN single point with force-theorem magnetic anisotropy, continued from the converged state (12 atoms, 243 k-points, 1,944-point k-mesh for the non-self-consistent bands, spin-polarised): 4.2 min on 4 vCPUs (Intel Xeon).", "Together these used 19 vCPU-minutes."]}}